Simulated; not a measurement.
{"formula": "AlP", "space_group": "P6_3/mmc", "property": "lattice thermal conductivity", "of": {"temperature_K": 600}, "method": {"name": "the phonons' Boltzmann equation with three-phonon, four-phonon and isotope scattering but none by electrons, and wave-like tunnelling between branches, on forces from r²SCAN", "program": "The DFT code, phono3py 4.13 and FourPhonon 1.3, with our own scripts for the force constants", "known_error": "In our test on six metals, against the lattice's part in published calculations that have the electrons' scattering, three came within 15% and three were about 2 to 4 times too high, and four carbides and nitrides that we checked for their high values were 4 to 9 times too high."}, "notes": ["The conductivity is a mean over directions, for the perfect lattice as it is at 0 K, whether or not that survives to this temperature.", "The force constants were fitted to the forces in 84 randomly displaced supercells, without the long-range forces of Born charges, which need a gap.", "In r²SCAN the crystal has no gap, or one of under 0.1 eV. Heat that electrons carry, which is most of a good metal's, is left out, and so is their scattering of phonons. In our test, InAs, InSb and black phosphorus, whose calculated gaps are under 0.1 eV, came within 13% of their measured conductivities. Cu, TiC and θ-TaN came within 15% of the lattice's part in published calculations that have that scattering, but W was 4 times as high. Al was about 2 to 3.5 times as high as published even without it. TiN, HfN, TaC and NbC, which were checked for their high values, were 4 to 9 times as high as published lattice parts.", "The strongest bonds set the cubic forces' share, which says little of a loosely held atom.", "The carriers' medians are weighted by the heat that each mode carries, and that of the free path needn't be the product of the other two. These medians follow whichever modes still carry the heat, so more scattering can raise them.", "Branches are counted from the lowest at each wavevector.", "The phonons' mesh has 3,971 wavevectors, and a listed mode's share of the heat is that of all its equivalent wavevectors together. The modes nearest Γ also stand for the longer waves that the mesh misses, so their shares, and those of the lowest frequencies, depend on the mesh.", "Tunnelling between branches is in the conductivity, and is left out of the shares of the heat and of the medians.", "The grains' walls are taken to scatter every phonon. The values by axis within one grain have the bulk crystal's tunnelling.", "The heat capacity and the diffusivity too are the vibrations' alone.", "The supercells' electrons are smeared by 0.2 eV, which weakens any anomaly that comes from the Fermi surface.", "Wavevectors q are in the reciprocal axes of the conventional cell."], "caution": "Some of these results are doubtful; see the notes after them.", "structure": {"cell": {"a": 3.598, "c": 5.705}, "sites": [["Al", "2a", 0, 0, 0], ["P", "2c", "1/3", "2/3", 0.25]], "relaxed_in": "r²SCAN", "starting_structure": "a calculated one from the Materials Cloud three-dimensional crystals database, as copied in the data set Massive Atomic Diversity"}, "values": {"conductivity_W_per_m_K": 3.9, "conductivity_by_axis_W_per_m_K": {"a": 3.5, "b": 3.5, "c": 4.8}, "isotopically_pure_conductivity_W_per_m_K": 3.9, "conductivity_in_100_nm_grains_W_per_m_K": 3.5, "conductivity_by_axis_within_one_100_nm_grain_W_per_m_K": {"a": 3.1, "b": 3.1, "c": 4.3}, "frequency_below_which_heat_is_carried_in_100_nm_grains_cm-1": {"50%": 165, "90%": 290}, "percent_of_heat_by_the_lowest_three_branches_in_100_nm_grains": 53, "lattice_thermal_diffusivity_mm2_per_s": 1.6, "isochoric_heat_capacity_MJ_per_m3_K": 2.5, "heat_carriers": {"median_free_path_nm": 3.7, "median_speed_km_per_s": 4.1, "median_lifetime_ps": 0.87, "percent_of_heat_capacity_that_carries_half_the_heat": 3.9}, "frequency_below_which_heat_is_carried_cm-1": {"50%": 147, "90%": 284}, "percent_of_heat_by_frequency_cm-1": {"0 to 50": 18, "50 to 100": 17, "100 to 150": 17, "150 to 200": 12, "200 to 250": 16, "250 to 300": 14, "300 to 350": 4, "over 350": 2}, "percent_of_heat_by_branch": {"1": 11, "2": 25, "3": 22, "4": 4, "5": 10, "6": 9, "7 to 12": 18}, "modes_that_carry_the_most_heat": [{"branch": 2, "at": "q = (1/19, 0, 1/11)", "equivalent_wavevectors": 12, "frequency_cm-1": 39, "speed_km_per_s": 4.9, "lifetime_ps": 21, "percent_of_heat": 4.5}, {"branch": 3, "at": "q = (1/19, 0, 0)", "equivalent_wavevectors": 6, "frequency_cm-1": 46, "speed_km_per_s": 8.0, "lifetime_ps": 13, "percent_of_heat": 4.2}, {"branch": 2, "at": "q = (1/19, 0, 0)", "equivalent_wavevectors": 6, "frequency_cm-1": 26, "speed_km_per_s": 4.5, "lifetime_ps": 22, "percent_of_heat": 2.3}, {"branch": 3, "at": "q = (0, 0, 1/11)", "equivalent_wavevectors": 2, "frequency_cm-1": 47, "speed_km_per_s": 8.7, "lifetime_ps": 17, "percent_of_heat": 2.2}, {"branch": 3, "at": "q = (1/19, 0, 1/11)", "equivalent_wavevectors": 12, "frequency_cm-1": 58, "speed_km_per_s": 7.5, "lifetime_ps": 3.3, "percent_of_heat": 1.6}, {"branch": 3, "at": "q = (1/19, 1/19, 0)", "equivalent_wavevectors": 6, "frequency_cm-1": 78, "speed_km_per_s": 7.5, "lifetime_ps": 5.3, "percent_of_heat": 1.2}, {"branch": 1, "at": "q = (1/19, 0, 1/11)", "equivalent_wavevectors": 12, "frequency_cm-1": 32, "speed_km_per_s": 4.2, "lifetime_ps": 6.0, "percent_of_heat": 0.9}, {"branch": 3, "at": "q = (1/19, 0, 2/11)", "equivalent_wavevectors": 12, "frequency_cm-1": 96, "speed_km_per_s": 7.9, "lifetime_ps": 2.1, "percent_of_heat": 0.9}], "heat_capacity_weighted_anharmonic_linewidth_percent_of_frequency": 7.2, "cubic_forces_at_classical_thermal_displacements_percent_of_harmonic": 26, "four_phonon_percent_of_heat_carrying_phonons_scattering": 15, "tunnelling_percent_of_conductivity": 13}, "ground_state": {"method": "r²SCAN", "program": "dft", "energy_above_hull_meV_per_atom": 309, "magnetic_order": "none"}, "notes_on_the_results": {"notes": ["The conductivity would be 17% higher without four-phonon scattering, and 1% higher in the relaxation-time approximation.", "Our own correction for the longest sound waves, which phono3py's mesh samples poorly, gives 6% of the conductivity.", "Tunnelling isn't calculated again for the mean values without four-phonon scattering, with one isotope of each element and in grains, but is held at 0.51 W/(m K).", "By the fitted force constants, the lowest optical mode at Γ is 184 cm⁻¹, moving the atoms mostly perpendicular to c, with 100% of its kinetic energy on Al; and the lowest mode of the waves that double the cell, at A, is 109 cm⁻¹, moving the atoms mostly perpendicular to c, with 61% of its kinetic energy on Al and 39% on P.", "At 600 K its phonons are strongly damped. Heat then also shifts their frequencies, which is left out, and can change the value by a third or more.", "A separate calculation of its harmonic spectrum, by frozen waves, found no imaginary mode at its own wavevectors.", "The remaining notes are on the crystal's structure and ground state.", "The crystal lies 309 meV per atom above another structure of this formula, a measured one (COD 9008831) in space group F-43m."]}, "run_times": {"this_property": ["Drawing of randomly displaced supercells: 1 s on 4 vCPUs (AMD EPYC).", "r²SCAN single point, 78 runs: from 5 s (20 atoms, 48 k-points) to 19 s (32 atoms, 96 k-points) on 16 vCPUs (AMD EPYC), summing to 11 min.", "r²SCAN single point, 10 runs: from 12 s (16 atoms, 4×4×4 k-mesh) to 15 s (24 atoms, 32 k-points) on 4 vCPUs (AMD EPYC), summing to 2.1 min.", "phono3py and FourPhonon, phonon Boltzmann transport with three-phonon scattering and randomly sampled four-phonon processes, after a fit of force constants to given forces (4 atoms, 3,971 three-phonon q-points): 3.5 min on 16 vCPUs (Intel Xeon).", "Together these used 4.0 vCPU-hours."]}}